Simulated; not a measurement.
{"formula": "Ca3GaN3", "space_group": "R3m", "property": "spin–orbit splittings at the band edges", "method": {"name": "r²SCAN with spin–orbit coupling", "program": "dft", "known_error": "In our tests on 11 semiconductors with no atom heavier than tellurium, r²SCAN's split-off energies were typically 5% under the measured ones (in Carrier and Wei, arXiv:cond-mat/0403409), while its gaps are usually too narrow, and its spin splittings have had only one test against measurement (Sakano et al., arXiv:1205.3005)."}, "notes": ["The bands, and so the gap, were made self-consistent with spin–orbit coupling, with no atom moved.", "Coordinates of k are in the reciprocal axes of the conventional cell.", "The remaining notes are on the crystal's structure and ground state.", "The gap in r²SCAN is typically 20 to 30% too narrow, by our tests."], "caution": "The crystal's structure or ground state is in some doubt; see the notes after the results.", "values": {"r²SCAN_gap_without_the_coupling_eV": 1.79, "r²SCAN_gap_with_the_coupling_eV": 1.79, "valence_top_at": "near k = (0, 0.33, 0.02)", "conduction_bottom_at": "Γ", "valence_spin_splitting_meV": 1, "conduction_spin_splitting_meV": 0, "conduction_spin_splitting_coefficient_α_eV_Å": "under 0.05"}, "structure": {"cell": {"a": 10.432, "c": 3.737}, "sites": [["Ca", "9b", 0.1504, 0.8496, 0], ["Ga", "3a", 0, 0, 0.7857], ["N", "9b", 0.2294, 0.7706, 0.515]], "relaxed_in": "r²SCAN", "starting_structure": "a calculated one from the Alexandria database"}, "ground_state": {"method": "r²SCAN", "program": "dft", "energy_above_hull_meV_per_atom": 94, "magnetic_order": "none"}, "notes_on_the_results": {"notes": ["Without the coupling, neither edge is a threefold level that lies clear of the other bands, so no split-off energy is given.", "Spins at the valence edge: the band's two branches lie within 1 meV of each other. The edge is a valley away from the k-points at which time reversal makes them meet, so it has no linear coefficient.", "Spins at the conduction edge: the band's two branches lie within 1 meV of each other. Near Γ they have no splitting that is linear in k, or one with a coefficient under 0.05 eV Å. The fit gives about 0.007, which is too small to be resolved here.", "The remaining notes are on the crystal's structure and ground state.", "The crystal lies 94 meV per atom above another structure of this formula, one from the Materials Project in space group P6_3/m."]}, "run_times": {"this_property": ["r²SCAN+SOC single point with band energies (7 atoms, 112 k-points, with a search for the band edges over many further k-points): 24 s on 16 vCPUs (Intel Xeon)."]}}